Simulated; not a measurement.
{"formula": "Cs3Rb3MgCl8", "space_group": "R-3m", "property": "orbital make-up of the electronic states", "method": {"name": "r²SCAN+rVV10, with Löwdin's projections of the states", "program": "our DFT code", "known_error": "In our tests on 61 crystals, our DFT code and VASP agreed within 0.05 eV on a centre and 1 point on a share nine times in ten, but another choice of orbitals often changes a share by 10 to 60% of itself, and typically moves a centre by 0.1 eV, or by 0.3 for an early metal's d and 0.7 for a metal's p."}, "notes": ["Our DFT code projects the states on free atoms' orbitals, made orthogonal by Löwdin's method, and our own script averages over energy, so counts and shares are approximate.", "A shell's centre is the mean energy of the middle 80% of its filled states, over all its element's atoms, and its marks are the means around their 10% and 90% points. Its count includes its share of the bonds, so a formally empty shell has one too.", "Energies are from the valence-band top, and states are counted down to −17 eV. A shell may have gaps between its marks, so its centre is a mean and needn't be a level. Weight in a distant band can pull a mark far out, and the centre too.", "The shares of the highest filled and the lowest empty state are means over any states that are degenerate with them. Those within 0.3 eV can differ, since a flatter band nearby can outweigh that state.", "The empty d shell of Cs isn't projected on, so the other atoms' shares take in part of that weight.", "These states are calculated without spin–orbit coupling, which would split Cs 5p and Rb 4p.", "The remaining notes are on the crystal's structure and ground state.", "The gap of a halide in r²SCAN+rVV10 is typically 25 to 35% too narrow, by our tests."], "caution": "Some of these results are doubtful; see the notes after them.", "values": {"filled_shells": {"Cs 5p": {"electrons_per_atom": 6.0, "centre_eV": -6.11, "lower_mark_eV": -6.3, "upper_mark_eV": -5.9}, "Rb 4p": {"electrons_per_atom": 6.0, "centre_eV": -8.44, "lower_mark_eV": -8.5, "upper_mark_eV": -8.4}, "Cl 3p": {"electrons_per_atom": 5.8, "centre_eV": -0.66, "lower_mark_eV": -1.6, "upper_mark_eV": -0.1}}, "shares_within_0.3_eV_of_the_valence_band_top_percent": {"Cl 3p": 97, "the rest": 3}, "shares_within_0.3_eV_of_the_conduction_band_bottom_percent": {"Cl 3p": 1, "the rest": 99}, "shares_of_the_highest_filled_state_percent": {"Cl 3p": 98, "the rest": 2}, "shares_of_the_lowest_empty_state_percent": {"the rest": 100}}, "structure": {"cell": {"a": 9.154, "c": 23.53}, "sites": [["Cs", "9d", 0.5, 0, 0.5], ["Rb", "9e", 0.5, 0, 0], ["Mg", "3a", 0, 0, 0], ["Cl", "6c", 0, 0, 0.256], ["Cl", "18h", 0.1329, 0.8671, 0.0625]], "relaxed_in": "r²SCAN+rVV10", "starting_structure": "a calculated one from the Alexandria database"}, "ground_state": {"method": "r²SCAN+rVV10", "program": "our DFT code", "energy_above_hull_meV_per_atom": 60, "magnetic_order": "none"}, "notes_on_the_results": {"notes": ["The highest energy at which Cs 5p holds most of the states is −5.90 eV, and the next band begins 3.55 eV above that. The highest energy at which Rb 4p holds most of the states is −8.30 eV, and the next band begins 1.90 eV above that.", "The rest of the states lies in shells that aren't named, such as most elements' outer s, or in no orbital, as between the atoms. At the conduction-band bottom it is so large that the named shells are a poor description. Most metals' empty p shells aren't projected on, so their neighbours' counts and shares take in part of that weight."]}, "run_times": {"this_property": ["Our DFT code, r²SCAN+rVV10 single point with density of states (15 atoms, 4×4×4 k-mesh, 8×8×8 k-mesh for the density of states): 60 s on 16 vCPUs (Intel Xeon)."]}}